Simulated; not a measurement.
{"formula": "MnNi2", "space_group": "Cmcm", "property": "optical response and colour of a metal", "method": {"name": "r²SCAN", "program": "dft", "known_error": "In our tests on 21 metals, its reflectance near 633 nm missed the measured one by 4 percentage points in the median, but by 19 to 28 in copper, TiN and AuAl₂, and in an earlier test by 38 in VN."}, "notes": ["The spectrum is that of independent particles, without local fields or spin–orbit coupling. The free electrons' damping isn't calculated, but taken as 0.1 eV. The transitions between bands are smeared by 0.1 eV, and their lifetimes, which would smooth peaks and dips, are left out.", "A reflectance is a flat surface's at normal incidence, and the colour is that of its mirror reflection in daylight. They and ε are means over polarisations. The film is free-standing and has that mean ε, and the sunlight is AM1.5G. The sphere is far smaller than the wavelength, and a value for a range is a mean over photon energy.", "These are the figures of the magnetic order that is given, and can change much with that order. The plasma energy and colour can be far off if the moments are false.", "The lowest plasmon is taken as the first energy at which ε₁ rises through zero with an ε₂ under 2, or under 5 if that zero is sharp. The strongest peak of energy loss can lie far higher. Over 8 eV ε₁ often grazes zero, so the plasmon can be many eV wide, and another zero could have counted. Its energy hasn't been tested against measurement.", "The remaining notes are on the crystal's structure and ground state.", "r²SCAN can give a metal moments that are too large, or that the real one lacks, and can choose the wrong order.", "r²SCAN's large moments on Mn made several metals' volumes over 5% too large in our tests."], "caution": "The crystal's structure or ground state is in some doubt; see the notes after the results.", "values": {"unscreened_plasma_energy_of_free_electrons_eV": 5.54, "least_unscreened_plasma_energy_over_polarisations_eV": 5.05, "polarisation_of_plasmon_and_onset": "along a", "lowest_plasmon_eV": 12.03, "interband_onset_eV": null, "reflectance_percent": {"450 nm": 53, "550 nm": 56, "633 nm": 58, "650 nm": 58}, "permittivity_at_633_nm": {"ε1": -3.2, "ε2": 22}, "interband_ε2": {"0.5 eV": 31, "0.75 eV": 25, "1 eV": 27, "1.25 eV": 26, "1.5 eV": 24, "2 eV": 21, "3 eV": 17, "5 eV": 7.0}, "plasmonic_quality_−ε1/ε2_at_633_nm": 0.14, "colour_CIELAB": {"L*": 80, "a*": 1, "b*": 2, "C*": 2}, "sunlight_absorbed_by_an_opaque_piece_percent": 39, "daylight_through_a_10_nm_film_percent": 22, "width_of_hyperbolic_range_eV": 0.0, "absorption_of_a_small_sphere_in_water_um2_per_um3": {"400 to 700 nm": 14, "700 to 1350 nm": 5.4}, "mean_interband_ε2_from_800_to_2500_nm": 26}, "structure": {"cell": {"a": 3.435, "b": 10.926, "c": 3.699}, "sites": [["Mn", "4c", 0, 0.09, 0.25], ["Ni", "4c", 0, 0.4132, 0.25], ["Ni", "4c", 0, 0.7517, 0.25]], "relaxed_in": "r²SCAN", "starting_structure": "a calculated one from the Alexandria database"}, "ground_state": {"method": "r²SCAN", "program": "dft", "energy_above_hull_meV_per_atom": 69, "magnetic_order": "ferromagnetic"}, "notes_on_the_results": {"notes": ["The free electrons' plasma energy is 5.54 eV (6.2 along a, 5.1 along b and 5.3 along c). The plasmon is given for light polarised along a, where the crystal conducts best. That polarisation's ε₁ first rises through zero at 2.00 eV, but with an ε₂ of 20 that is too damped to count as a plasmon. The lowest zero that is sharp, or has little loss, is the plasmon at 12.03 eV.", "For light polarised along a, the ε₂ of the transitions between bands is already over 1 at 0.3 eV, the lowest energy that is looked at, so no onset is given. A clear window, in which it stays under 1 just above the plasmon, is looked for only where the plasmon lies under 5 eV.", "At 633 nm, depending on the polarisation, it reflects 54% along a, 60% along b and 60% along c, a contrast of 7 points by the unrounded values.", "The absorption of a small sphere of it in water has no strong, clear peak between 0.5 and 5 eV, but rises to 75 μm² per μm³ by 5 eV. The sphere's plasmon needs ε₁ near −3.5 and a small ε₂.", "From 1.33 eV to 1.80 eV, ε₁ is negative for one polarisation and positive for another, and that is the widest of several such stretches. But to count as hyperbolic it has to be larger in size than ε₂ in both, and no such range is 0.05 eV wide. Within that stretch it comes nearest at 1.48 eV, where ε is −5.3 + 21i along a, 3.6 + 29i along b and −1.2 + 23i along c.", "The remaining notes are on the crystal's structure and ground state.", "Another structure of this formula, one built by analogy with a form of MnPd₂, in space group Pnma, lies 12 meV per atom below the crystal."]}, "run_times": {"this_property": ["r²SCAN single point with independent-particle optics (6 atoms, 1,344 k-points, 672-point k-mesh for the optics, 112 bands, k·p interpolation between the k-points, spin-polarised): 3.0 min on 4 vCPUs (AMD EPYC)."]}}